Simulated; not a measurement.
{"title": "Ga dissolved in CsCl-type RuSi", "series": ["Ga in silicides, between the sites", "Ga in silicides, on a metal's site", "Ga in silicides, on a non-metal's site", "Guests in CsCl-type RuSi, between the sites", "Guests in CsCl-type RuSi, on the Ru site", "Guests in CsCl-type RuSi, on the Si site"], "method": "Plane-wave PAW DFT in our DFT code, in a neutral periodic cell of the ideal crystal, of fixed size, at 0 K, with no zero-point energy or spin–orbit coupling. The learned potentials PET-MAD-S 1.6 and PET-OMat-S 1.0 proposed starting structures, and give none of the values. r²SCAN relaxed them with quicker settings: a 2×2×2 k-mesh, a smearing of 0.2 eV, coarser grids, larger cores for a host's late metals, and plane waves that fade out around 390 eV. r²SCAN's energies are single points at those structures, on a 6×6×6 mesh (interpolated from a coarser one) with that cutoff at 450 eV and a search for lower electronic and magnetic states, and are extrapolated from a smearing of 0.1 eV to none. PBEsol, RPBE and optB86b-vdW gave single points on the coarse mesh, with spin only where r²SCAN has moments and with those structures stretched to each one's own lattice, and take r²SCAN's correction for the mesh.", "definitions": "A solution energy is that of putting one guest atom in the crystal, and is positive where that costs energy. The guest comes from orthorhombic (α) Ga. A removed host atom goes to a reservoir at either of two limits. Each is where the host meets that pure element (hexagonal close-packed Ru; diamond-cubic Si) or, if that comes first, where the other element's vacancies cost nothing. Each method has its own limits, which are named as in r²SCAN. These are outer bounds, which ignore antisites, the host's other compounds and any that the guest would form. A relaxation volume is by how much the defect would swell a free crystal, from the cell's pressure. The strain energy is roughly what that swelling would take off the solution energy, and hasn't been taken off. A route's highest saddle includes the making of any vacancy, and so is its activation energy in equilibrium, along its easiest direction. Routes and sites that aren't listed aren't compared, and may be lower.", "known_errors": "These solution energies haven't been checked against measurements. Interstitials' barriers in compounds haven't been checked against measurements. In compounds, activation energies were on average 51% off the measured ones, and 9 of 10 were too high. That misses our mark for the values. In tests, a final mesh 1.6 times as dense moved 9 solution energies by 0.03 eV on average (0.9% of their size, and 0.06 eV at most). Cells of twice the size moved 15 solution energies by 0.05 eV on average (1.4% of their size, and 0.19 eV at most). VASP in our DFT code's place moved 9 solution energies by 0.01 eV on average (0.3% of their size, and 0.03 eV at most).", "doubts": ["Some of these results are doubtful; see the notes after them."], "host": {"name": "CsCl-type RuSi", "structure": "CsCl type", "space_group": "Pm-3m (221)", "r²SCAN lattice constants, Å": [2.914, 2.914, 2.914], "r²SCAN bulk modulus, GPa": 279, "supercell": "108 sites, at least 12.36 Å from their images", "formation energy, eV per atom": {"r²SCAN": -0.65, "PBEsol": -0.71, "RPBE": -0.6, "optB86b-vdW": -0.59}, "r²SCAN mean Bader charges, e": {"Ru": -0.78, "Si": 0.78}, "r²SCAN chemical potentials, in eV from the pure elements'": {"Si-rich": {"Ru": -1.3, "Si": 0.0}}}, "sites": {"on the Ru site": {"solution energy, eV": {"against pure Ru": {"r²SCAN": 4.21, "PBEsol": 3.84, "RPBE": 3.81, "optB86b-vdW": 3.85}, "Ru-rich (where Si vacancies cost nothing)": {"r²SCAN": 3.18, "PBEsol": 3.33, "RPBE": 3.08, "optB86b-vdW": 3.28}, "Si-rich": {"r²SCAN": 2.91, "PBEsol": 2.41, "RPBE": 2.61, "optB86b-vdW": 2.68}}, "agreement": "r²SCAN, PBEsol, RPBE and optB86b-vdW put its value against pure Ru from 3.81 to 4.21 eV, a spread of 10% of r²SCAN's value.", "in r²SCAN": {"guest's nearest atoms' distances, Å": {"Si": [2.59, 2.59, 2.59, 2.59, 2.59, 2.59, 2.59, 2.59], "Ru": [2.89, 2.89, 2.89, 2.89, 2.89, 2.89]}, "guest's Bader charge, e": 0.33, "guest's Bader volume, Å³": 11.5, "guest's moment, μB": 0.0, "relaxation volume, Å³": 4.5, "those distances in the perfect crystal, Å": {"Si": [2.52, 2.52, 2.52, 2.52, 2.52, 2.52, 2.52, 2.52], "Ru": [2.91, 2.91, 2.91, 2.91, 2.91, 2.91]}, "guest's distance from the site, Å": 0.0, "largest move of a host atom, Å": 0.07, "strain energy of the fixed cell, eV": 0.01, "atoms around the guest (x y z from it, Å)": "Si -1.50 -1.50 1.49; Si -1.50 -1.50 -1.50; Si 1.50 -1.50 -1.49; Si 1.50 -1.50 1.49; Si -1.50 1.50 1.49; Si -1.50 1.50 -1.49; Si 1.50 1.50 1.49; Si 1.50 1.50 -1.49; Ru 0.00 -2.89 0.00; Ru -2.89 0.00 0.00; Ru 2.89 0.00 0.00; Ru 0.00 2.89 0.00; Ru 0.00 0.00 2.89; Ru 0.00 0.00 -2.89"}}, "on the Si site": {"solution energy, eV": {"against pure Si": {"r²SCAN": 0.1, "PBEsol": 0.36, "RPBE": 0.29, "optB86b-vdW": 0.21}, "Ru-rich (where Si vacancies cost nothing)": {"PBEsol": -0.56, "RPBE": -0.18, "optB86b-vdW": -0.39}, "Si-rich": {"r²SCAN": 0.1, "PBEsol": 0.36, "RPBE": 0.29, "optB86b-vdW": 0.21}}, "in r²SCAN": {"guest's nearest atoms' distances, Å": {"Ru": [2.57, 2.57, 2.57, 2.57, 2.57, 2.57, 2.57, 2.57], "Si": [2.91, 2.91, 2.91, 2.91, 2.91, 2.91]}, "guest's Bader charge, e": 0.67, "guest's Bader volume, Å³": 9.9, "guest's moment, μB": 0.0, "relaxation volume, Å³": 1.4, "those distances in the perfect crystal, Å": {"Ru": [2.52, 2.52, 2.52, 2.52, 2.52, 2.52, 2.52, 2.52], "Si": [2.91, 2.91, 2.91, 2.91, 2.91, 2.91]}, "guest's distance from the site, Å": 0.0, "largest move of a host atom, Å": 0.04, "strain energy of the fixed cell, eV": 0.0, "atoms around the guest (x y z from it, Å)": "Ru 1.48 1.48 1.48; Ru 1.48 1.48 -1.48; Ru -1.48 1.48 -1.48; Ru 1.48 -1.48 -1.48; Ru -1.48 -1.48 -1.48; Ru 1.48 -1.48 1.48; Ru -1.48 -1.48 1.48; Ru -1.48 1.48 1.48; Si 2.91 0.00 0.00; Si 0.00 2.91 0.00; Si 0.00 0.00 -2.91; Si 0.00 0.00 2.91; Si -2.91 0.00 0.00; Si 0.00 -2.91 0.00"}}, "added, as an interstitial": {"solution energy, eV": {"r²SCAN": 6.71, "PBEsol": 6.65, "RPBE": 6.15, "optB86b-vdW": 6.22}, "agreement": "r²SCAN, PBEsol, RPBE and optB86b-vdW put it from 6.15 to 6.71 eV, a spread of 8% of r²SCAN's value.", "in r²SCAN": {"form": "The guest is on a site of Si, 0.12 Å from its centre. An atom of Si (2.7 Å from the guest) lies off the sites, 2.13 Å from an atom of Si.", "guest's nearest atoms' distances, Å": {"Ru": [2.59, 2.59, 2.6, 2.61, 2.65, 2.65, 2.67, 2.67], "Si": [2.7, 2.72, 2.97, 2.99, 3.0, 3.0, 3.01]}, "guest's moment, μB": 0.0, "relaxation volume, Å³": 26.1, "atoms around the guest (x y z from it, Å)": "Ru 1.54 -1.58 1.37; Ru -1.54 -1.58 1.37; Ru -1.51 1.40 -1.60; Ru 1.51 1.40 -1.60; Ru -1.48 -1.55 -1.55; Ru 1.48 -1.55 -1.55; Ru -1.90 1.40 1.25; Ru 1.90 1.40 1.25; Si 0.00 1.37 2.33; Si 0.00 2.72 0.00; Si 0.00 -0.05 -2.97; Si 0.00 -2.98 -0.09; Si -2.99 -0.14 -0.15; Si 2.99 -0.14 -0.15; Si 0.00 -0.67 2.94", "strain energy of the fixed cell, eV": 0.44}}}, "compared": {"Ru-rich (where Si vacancies cost nothing)": {"lowest of these sites": {"r²SCAN": "Si site", "PBEsol": "Si site", "RPBE": "Si site", "optB86b-vdW": "Si site"}, "each route's highest saddle over the guest on its lowest site, eV": {"as an interstitial": {"r²SCAN": 8.26, "PBEsol": 8.36, "RPBE": 7.61, "optB86b-vdW": 7.79}, "by Ru vacancies": {"r²SCAN": 7.2, "PBEsol": 8.43, "RPBE": 6.96, "optB86b-vdW": 7.63}, "by Si vacancies": {"r²SCAN": 2.03, "PBEsol": 1.99, "RPBE": 1.75, "optB86b-vdW": 1.78}}, "lowest of these routes": {"r²SCAN": "by Si vacancies", "PBEsol": "by Si vacancies", "RPBE": "by Si vacancies", "optB86b-vdW": "by Si vacancies"}}, "Si-rich": {"lowest of these sites": {"r²SCAN": "Si site", "PBEsol": "Si site", "RPBE": "Si site", "optB86b-vdW": "Si site"}, "each route's highest saddle over the guest on its lowest site, eV": {"as an interstitial": {"r²SCAN": 7.99, "PBEsol": 7.44, "RPBE": 7.14, "optB86b-vdW": 7.19}, "by Ru vacancies": {"r²SCAN": 6.39, "PBEsol": 5.67, "RPBE": 5.55, "optB86b-vdW": 5.83}, "by Si vacancies": {"r²SCAN": 2.3, "PBEsol": 2.91, "RPBE": 2.22, "optB86b-vdW": 2.38}}, "lowest of these routes": {"r²SCAN": "by Si vacancies", "PBEsol": "by Si vacancies", "RPBE": "by Si vacancies", "optB86b-vdW": "by Si vacancies"}}}, "notes_on_the_results": {"doubts": ["In r²SCAN the guest and a vacancy on the Ru sites still attract by 0.30 eV when 5.05 Å apart. If that comes from the cell's size, that site's solution, binding and activation energies are off by up to as much.", "In r²SCAN the guest and a vacancy on the Si sites still repel by 0.22 eV when 5.05 Å apart. If that comes from the cell's size, that site's solution, binding and activation energies are off by up to as much.", "The route as an interstitial has doubts, which its own record lists.", "The route by Ru vacancies has doubts, which its own record lists.", "The route by Si vacancies has doubts, which its own record lists."]}, "run_times": ["r²SCAN relaxation of the perfect supercell, in our DFT code (108 atoms): 90 s on 16 vCPUs (Intel Xeon).", "r²SCAN single points at the full cutoff, on the fine mesh with a search for lower electronic states, and on the coarse mesh, in our DFT code, 9 runs (108 to 109 atoms): 40 to 57 s each on one H100.", "single points in PBEsol, RPBE, optB86b-vdW, in our DFT code, 4 runs (108 to 109 atoms): 10 to 41 s each on one H100.", "relaxations of a reference crystal or molecule in each functional, in our DFT code, 8 runs (2 to 8 atoms): 6 to 183 s each on 8 vCPUs (AMD EPYC).", "a search for single sites' forms with the learned potential PET-OMat-S 1.0, which only proposes structures, 2 runs (108 atoms): 39 to 53 s each on 4 vCPUs (AMD EPYC, Intel Xeon).", "r²SCAN relaxations of one site, in our DFT code, 2 runs (108 atoms): 63 to 67 s each on 8 vCPUs (AMD EPYC 9755, Intel Xeon 6975P-C).", "a search for forms and paths with the learned potential PET-OMat-S 1.0, which only proposes structures (109 atoms): 2,612 s on 8 vCPUs (AMD EPYC).", "a stretch of the search for the lowest path, which is many r²SCAN relaxations and elastic bands, in our DFT code (109 atoms): 188 s on one H100."]}